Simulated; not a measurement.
{"formula": "Y8SiSe3S3", "space_group": "R-3m", "property": "plasma frequency and Fermi velocity", "method": {"name": "r²SCAN", "program": "The DFT code and BoltzTraP2 26.3.1", "known_error": "In our tests on 28 metals, its plasma frequencies missed the measured ones by 13% in the median and were mostly too high, most of all in the magnets Fe and FeSn, at 1.7 and 2.6 times the measured."}, "notes": ["BoltzTraP2 interpolated the bands from 3281 irreducible k-points. The sums over the Fermi surface are at 300 K, without spin–orbit coupling. The plasma frequency is Drude's, unscreened. All electrons are taken to have one mean free path λ, which isn't calculated. Correlations that make electrons heavier are left out."], "structure": {"cell": {"a": 7.955, "c": 19.773}, "sites": [["Y", "6c", 0, 0, 0.2574], ["Y", "18h", 0.1658, 0.8342, 0.5884], ["Si", "3a", 0, 0, 0], ["Se", "9d", 0.5, 0, 0.5], ["S", "9e", 0.5, 0, 0]], "relaxed_in": "r²SCAN", "starting_structure": "a calculated one from the Alexandria database"}, "values": {"plasma_frequency_eV": 2.58, "rms_fermi_velocity_1e5_m_per_s": 4.07, "resistivity_times_mean_free_path_1e-16_ohm_m2": 32.7, "lowest_plasma_frequency_eV": 2.13, "highest_plasma_frequency_eV": 2.78, "resistivity_times_mean_free_path_along_best_axis_1e-16_ohm_m2": 28.4, "resistivity_times_mean_free_path_along_worst_axis_1e-16_ohm_m2": 46.9}, "ground_state": {"method": "r²SCAN", "program": "dft", "energy_above_hull_meV_per_atom": 14, "magnetic_order": "none"}, "notes_on_the_results": {"notes": ["The plasma frequency is 2.78 eV in the ab plane and 2.13 along c, with a root mean square of 2.58. On their own k-mesh, these sums have 0.37 states per eV and atom at the Fermi level.", "The resistivity times λ is 28.4 × 10⁻¹⁶ Ω m² in the ab plane and 46.9 along c, with a harmonic mean of 32.7."]}, "run_times": {"this_property": ["r²SCAN single point with band energies, 12 runs (15 atoms, 5×5×5 k-mesh): from 10 s (bands at 32 k-points) to 92 s (bands at 1,640 k-points) on 16 vCPUs (AMD EPYC), summing to 7.9 min.", "BoltzTraP2, band interpolation and Boltzmann transport, 5 runs (15 atoms, 6 bands): from 3 s (32 irreducible k-points) to 9 s (1,156 irreducible k-points) on 4 vCPUs (AMD EPYC), summing to 23 s.", "BoltzTraP2, band interpolation and Boltzmann transport (15 atoms, 6 bands, 3,281 irreducible k-points): 41 s on 32 vCPUs (Intel Xeon).", "Together these used 2.5 vCPU-hours."]}}